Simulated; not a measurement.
{"formula": "Y8Ag2In", "space_group": "C2/m", "property": "orbital make-up of the electronic states", "method": {"name": "r²SCAN, with Löwdin's projections of the states", "program": "our DFT code", "known_error": "In our tests on 61 crystals, our DFT code and VASP agreed within 0.05 eV on a centre and 1 point on a share nine times in ten, but another choice of orbitals often changes a share by 10 to 60% of itself, and typically moves a centre by 0.1 eV, or by 0.3 for an early metal's d and 0.7 for a metal's p."}, "notes": ["Our DFT code projects the states on free atoms' orbitals, made orthogonal by Löwdin's method, and our own script averages over energy, so counts and shares are approximate.", "A shell's centre is the mean energy of the middle 80% of its filled states, over all its element's atoms, and its marks are the means around their 10% and 90% points. Its count includes its share of the bonds, so a formally empty shell has one too.", "Energies are from the Fermi level, and states are counted down to −12 eV, or −17 for Y 4d, In 5s and In 5p. A shell may have gaps between its marks, so its centre is a mean and needn't be a level. Weight in a distant band can pull a mark far out, and the centre too.", "Densities of states are of both spins, and are converged to about 5%, except beside narrow peaks and in dips. Those at the Fermi level are averaged over about 0.1 eV, so beside a steep edge they take in its tail.", "The rest of the states lies in shells that aren't named, such as most elements' outer s, or in no orbital, as between the atoms. Most metals' empty p shells aren't projected on, so their neighbours' counts and shares take in part of that weight.", "The d shell of Y is wide enough to take in part of the neighbours' states, so its weight in the filled states and at the Fermi level can be too high.", "These states are calculated without spin–orbit coupling, which would split In 5p."], "caution": "The crystal's structure or ground state is in some doubt; see the notes after the results.", "structure": {"cell": {"a": 17.966, "b": 5.251, "c": 7.116, "beta": 108.63}, "sites": [["Y", "4i", 0.0939, 0, 0.4662], ["Y", "4i", 0.1734, 0, 0.9788], ["Y", "4i", 0.3058, 0, 0.687], ["Y", "4i", 0.469, 0, 0.2257], ["Ag", "4i", 0.3179, 0, 0.2936], ["In", "2a", 0, 0, 0]], "relaxed_in": "r²SCAN", "starting_structure": "a calculated one from the Alexandria database"}, "values": {"filled_shells": {"Y 4d": {"electrons_per_atom": 2.0, "centre_eV": -1.19, "lower_mark_eV": -3.7, "upper_mark_eV": -0.3}, "Ag 4d": {"electrons_per_atom": 9.7, "centre_eV": -5.29, "lower_mark_eV": -5.4, "upper_mark_eV": -5.2}, "In 5s": {"electrons_per_atom": 1.2, "centre_eV": -5.85, "lower_mark_eV": -6.3, "upper_mark_eV": -3.6}, "In 5p": {"electrons_per_atom": 2.6, "centre_eV": -1.81, "lower_mark_eV": -3.0, "upper_mark_eV": -0.6}}, "states_at_the_fermi_level_per_eV_per_atom": 0.55, "mean_states_per_eV_per_atom_in_ranges_from_the_fermi_level": {"−1.5 to 0 eV": 0.91, "−0.3 to 0 eV": 0.74, "0 to 0.3 eV": 0.67, "0 to 1.5 eV": 1.17}, "shares_at_the_fermi_level_percent": {"Y 4d": 80, "In 5p": 3, "Ag 4d": 1, "the rest": 15}, "states_at_the_fermi_level_per_eV_per_atom_of_its_element": {"Y 4d": 0.61, "Ag 4d": 0.041, "In 5s": 0.019, "In 5p": 0.2}}, "ground_state": {"method": "r²SCAN", "program": "our DFT code", "energy_above_hull_meV_per_atom": 33, "magnetic_order": "ferromagnetic", "kind_of_order_is_decided_in_this_method": false}, "notes_on_the_results": {"notes": ["Within 1.5 eV of the Fermi level the density of states, per eV and atom and averaged over about 0.1 eV, is highest (1.81) at +0.95 eV. Within 1.5 eV of the Fermi level it is lowest (0.55) at −0.05 eV.", "The remaining notes are on the crystal's structure and ground state.", "The crystal's relaxation moved far from the starting structure.", "The magnetic order is undecided, since the lowest states are too close to rank with confidence. DFT often gives a metal weak moments that the real one lacks, so this one's may not be real."]}, "run_times": {"this_property": ["Our DFT code, r²SCAN single point with density of states (11 atoms, 294 k-points, 1,690-point k-mesh for the density of states, spin-polarised): 3.0 min on 16 vCPUs (AMD EPYC)."]}}